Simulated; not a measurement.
{"formula": "LiBiCoF6", "space_group": "P-31c", "property": "band gap", "method": {"name": "HSE06, without phonons or spin–orbit coupling, but for the values that name the coupling", "program": "dft", "known_error": "In our tests on 44 magnetic insulators of 3d metals, HSE06 missed the measured gap, mostly an edge of absorption, by 0.7 eV on average, and was usually too wide."}, "notes": ["Whether the gap is direct is judged in the zone of the magnetic cell, which is twice as large as the crystal's primitive cell and folds its bands.", "Excitations within a partly filled d shell can absorb light far below this gap.", "That is with the moments along c, and is only an estimate, since a magnet's band edges may be other states in the two methods.", "The remaining notes are on the crystal's structure and ground state.", "r²SCAN+U can choose the wrong magnetic order, or give one to a crystal that really has none."], "caution": "The crystal's structure or ground state is in some doubt; see the notes after the results.", "structure": {"cell": {"a": 5.22, "c": 9.877}, "sites": [["Li", "2c", "1/3", "2/3", 0.25], ["Bi", "2b", 0, 0, 0], ["Co", "2d", "2/3", "1/3", 0.25], ["F", "12i", -0.0025, 0.3506, 0.6374]], "relaxed_in": "r²SCAN+U (U = 2.3 eV on Co)", "starting_structure": "a calculated one from the Alexandria database"}, "values": {"band_gap_eV": 5.02, "gap_type": "indirect", "least_direct_gap_eV": 5.06, "band_gap_with_spin_orbit_eV": 4.54, "sizes_of_the_largest_moments_within_atomic_spheres_μB": {"Co": 2.65}}, "ground_state": {"method": "r²SCAN+U", "program": "dft", "energy_above_hull_meV_per_atom": 28, "band_gap_eV": 3.97, "band_gap_with_spin_orbit_eV": 3.49, "magnetic_order": "antiferromagnetic"}, "notes_on_the_results": {"notes": ["The gap with spin–orbit coupling is HSE06's, less the 0.48 eV that the coupling takes from the gap in r²SCAN+U on this structure.", "The remaining notes are on the crystal's structure and ground state.", "The ground state's band edges weren't searched for again with spin–orbit coupling, so its gap with that may be too wide."]}, "run_times": {"this_property": ["HSE06 single point with band energies (36 atoms, 12 k-points, bands at 7 k-points, spin-polarised): 3.8 min on 16 vCPUs (Intel Xeon)."]}}